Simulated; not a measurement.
{"formula": "Ba2Pd4InSn3", "space_group": "P-4m2", "property": "plasma frequency and Fermi velocity", "method": {"name": "r²SCAN", "program": "The DFT code and BoltzTraP2 26.3.1", "known_error": "In our tests on 28 metals, its plasma frequencies missed the measured ones by 13% in the median and were mostly too high, most of all in the magnets Fe and FeSn, at 1.7 and 2.6 times the measured."}, "notes": ["BoltzTraP2 interpolated the bands from 550 irreducible k-points. The sums over the Fermi surface are at 300 K, without spin–orbit coupling. The plasma frequency is Drude's, unscreened. All electrons are taken to have one mean free path λ, which isn't calculated. Correlations that make electrons heavier are left out."], "structure": {"cell": {"a": 4.768, "c": 10.784}, "sites": [["Ba", "2g", 0, 0.5, 0.2453], ["Pd", "1a", 0, 0, 0], ["Pd", "1b", 0.5, 0.5, 0], ["Pd", "2g", 0, 0.5, 0.6293], ["In", "1c", 0.5, 0.5, 0.5], ["Sn", "1d", 0, 0, 0.5], ["Sn", "2g", 0, 0.5, 0.8829]], "relaxed_in": "r²SCAN", "starting_structure": "a calculated one from the Alexandria database"}, "values": {"plasma_frequency_eV": 4.12, "rms_fermi_velocity_1e5_m_per_s": 4.94, "resistivity_times_mean_free_path_1e-16_ohm_m2": 15.2, "lowest_plasma_frequency_eV": 3.41, "highest_plasma_frequency_eV": 4.44, "resistivity_times_mean_free_path_along_best_axis_1e-16_ohm_m2": 12.7, "resistivity_times_mean_free_path_along_worst_axis_1e-16_ohm_m2": 25.5}, "ground_state": {"method": "r²SCAN", "program": "dft", "energy_above_hull_meV_per_atom": 1, "magnetic_order": "none"}, "notes_on_the_results": {"notes": ["The plasma frequency is 4.44 eV in the ab plane and 3.41 along c, with a root mean square of 4.12. On their own k-mesh, these sums have 0.66 states per eV and atom at the Fermi level.", "The resistivity times λ is 12.7 × 10⁻¹⁶ Ω m² in the ab plane and 25.5 along c, with a harmonic mean of 15.2."]}, "run_times": {"this_property": ["r²SCAN single point with band energies (10 atoms, 192 k-points, bands at 40 k-points): 35 s on 4 vCPUs (AMD EPYC).", "r²SCAN single point with band energies, 6 runs (10 atoms, 192 k-points): from 17 s (bands at 93 k-points) to 43 s (bands at 320 k-points) on 16 vCPUs (AMD EPYC), summing to 3.3 min.", "BoltzTraP2, band interpolation and Boltzmann transport, 4 runs (10 atoms, 8 bands): from 4 s (40 irreducible k-points) to 8 s (550 irreducible k-points) on 4 vCPUs, summing to 24 s.", "Together these used 56 vCPU-minutes."]}}